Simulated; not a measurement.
{"formula": "VNi6Sn", "space_group": "P4/mmm", "property": "magnetic ground state among collinear orders", "method": {"name": "r²SCAN", "program": "dft", "known_error": "On metals of V to Ni other than oxides and halides in our tests, it told rightly whether a magnet has a net moment or is an antiferromagnet in 82 of 96, made strong magnets' net moments 14% too large on average, and gave moments to 13 of 22 that have no magnetic order. Its competing phases and elements may have used any of our builds. Put on one zero, their energies agreed within 0.13 meV per atom in nine of ten, but about one magnetic run in fifty ended in another state."}, "notes": ["The values leave out spin–orbit coupling."], "structure": {"cell": {"a": 3.614, "c": 7.172}, "sites": [["V", "1a", 0, 0, 0], ["Ni", "1c", 0.5, 0.5, 0], ["Ni", "1d", 0.5, 0.5, 0.5], ["Ni", "4i", 0, 0.5, 0.2316], ["Sn", "1b", 0, 0, 0.5]], "relaxed_in": "r²SCAN", "starting_structure": "a calculated one from the Alexandria database"}, "values": {"magnetic_order": "none", "kind_of_order_is_decided_in_this_method": true, "net_moment_μB_per_formula_unit": 0.0}, "ground_state": {"method": "r²SCAN", "program": "dft", "energy_above_hull_meV_per_atom": 12}, "notes_on_the_results": {"notes": ["No lower state came from starting with parallel or opposed spins."]}}